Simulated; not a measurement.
{"formula": "Y6CoBi2", "space_group": "P-62m", "property": "electric field gradients and quadrupole couplings", "method": {"name": "r²SCAN+rVV10", "program": "dft", "known_error": "In our tests on 74 crystals, none a known magnet or with a U, 83 quadrupole couplings lay typically 10% from the measured ones, but small ones can be far off, and in four salts with nearly degenerate d orbitals Fe's Mössbauer splittings were mostly 1.6 to 3 times too large."}, "notes": ["The gradients are for atoms at rest. Vzz is the tensor's principal value of largest size. A coupling is the size of eQVzz/h, for the isotope's tabulated quadrupole moment Q (Stone, IAEA, INDC(NDS)-0833, 2021, and for Bi arXiv:2503.19488). A site's number counts its element's sites in the structure's order. The gradients are calculated with harder PAW data than usual, which can change the gradients at elements other than Bi by about a tenth.", "Spin–orbit coupling is left out, which can move the gradients at and beside Bi. In our tests it moved some heavy elements' by next to nothing, and Bi's in Bi₂Se₃ by over half.", "The gradients are those of the magnetic state, whose order, uneven filling of the orbitals or slight distortion can give a site a gradient or an asymmetry that the structure's symmetry forbids. Where it makes a site's atoms differ, the largest is given. An NQR line leaves out the hyperfine field of that order, which would split it.", "The remaining notes are on the crystal's structure and ground state.", "r²SCAN puts the magnetic metals Cr, Fe and Co too low in energy beside many of their compounds, so one that has been made can seem unstable, most of all where that element is among its competing phases.", "r²SCAN+rVV10 can give a metal moments that are too large, or that the real one lacks, and can choose the wrong order."], "caution": "Some of these results are doubtful; see the notes after them.", "values": {"sites": {"Y1": {"Vzz_1e21_V_per_m2": -3.16, "asymmetry": 0.54}, "Y2": {"Vzz_1e21_V_per_m2": -4.09, "asymmetry": 0.31}, "Co": {"Vzz_1e21_V_per_m2": 2.94, "asymmetry": 0.0, "isotope": "59Co", "quadrupole_coupling_size_MHz": 29.9, "highest_NQR_line_MHz": 6.4}, "Bi": {"Vzz_1e21_V_per_m2": -6.07, "asymmetry": 0.0, "Vzz_axis": "along c", "isotope": "209Bi", "quadrupole_coupling_size_MHz": 62.0, "highest_NQR_line_MHz": 10.3}}}, "structure": {"cell": {"a": 8.334, "c": 4.149}, "sites": [["Y", "3f", 0.3979, 0, 0], ["Y", "3g", 0.7643, 0, 0.5], ["Co", "1a", 0, 0, 0], ["Bi", "2d", "1/3", "2/3", 0.5]], "relaxed_in": "r²SCAN+rVV10", "starting_structure": "a calculated one from the Materials Project"}, "ground_state": {"method": "r²SCAN+rVV10", "program": "dft", "energy_above_hull_meV_per_atom": 15, "magnetic_order": "ferromagnetic"}, "notes_on_the_results": {"notes": ["By Löwdin's projections, Bi's p orbital along the axis of Vzz holds 1.31 electrons, and the two across it 1.30 each on average. These counts move charge from anions to cations, so they compare only between sites with like neighbours, and to about 0.03 electron. So small an imbalance says little about the gradient.", "At Y1, Y2 and Co, a coarser mesh of k-points may change the gradient by up to a quarter, or by 0.04 × 10²¹ V/m² where it is small."]}, "run_times": {"this_property": ["r²SCAN+rVV10 single point with electric field gradients, 2 runs (9 atoms, spin-polarised, 800 eV cutoff): 3.1 min (960 k-points) and 3.4 min (2,000 k-points) on 16 vCPUs (AMD EPYC).", "r²SCAN+rVV10 single point (9 atoms, 432 k-points, spin-polarised): 55 s on 16 vCPUs (AMD EPYC).", "Together these used 2.0 vCPU-hours."]}}